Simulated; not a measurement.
{"formula": "La2NiRuO6", "space_group": "P2_1/c", "property": "lattice thermal conductivity", "of": {"temperature_K": 600}, "method": {"name": "the phonons' Boltzmann equation with three-phonon, four-phonon and isotope scattering but none by spins, and wave-like tunnelling between branches, on forces from r²SCAN+U", "program": "The DFT code, phono3py 4.13 and FourPhonon 1.3, with our own scripts for the force constants", "known_error": "Our test against measurement left out runs that failed such a check."}, "notes": ["The forces are those of the ferrimagnetic state that was calculated, at 0 K. Heat that the spins carry is left out, and so is their scattering of phonons. That scattering would lower the lattice's part, above all where the spins are disordered. In our test at 300 K, MnF₂, MnO and MnTe, and NiO and Fe₂O₃ with a U, came out at 0.7 to 1.4 times their measured conductivities, but Cr₂O₃ at 3.4 times.", "Wavevectors q are in the reciprocal axes of the conventional cell.", "The remaining notes are on the crystal's structure and ground state.", "r²SCAN+U can choose the wrong magnetic order, or give one to a crystal that really has none."], "caution": "Some of these results are doubtful; see the notes after them.", "values": {"conductivity_W_per_m_K": null}, "structure": {"cell": {"a": 5.594, "b": 5.587, "c": 9.653, "beta": 125.23}, "sites": [["La", "4e", 0.2595, 0.0514, 0.7511], ["Ni", "2a", 0, 0, 0], ["Ru", "2d", 0.5, 0, 0.5], ["O", "4e", 0.1688, 0.0083, 0.2534], ["O", "4e", 0.2498, 0.6993, 0.0412], ["O", "4e", 0.3441, 0.2113, 0.0482]], "relaxed_in": "r²SCAN+U (U = 2.4 eV on Ni)", "starting_structure": "a measured one from the Crystallography Open Database"}, "ground_state": {"method": "r²SCAN+U", "program": "dft", "energy_above_hull_meV_per_atom": 0, "magnetic_order": "ferrimagnetic"}, "notes_on_the_results": {"notes": ["The conductivity isn't settled, since the fitted force constants miss the cubic forces by 28.5%, where the limit is 25%. That is a failure of the fit, which in a magnet or a metal can come of the electrons changing their state as the atoms move.", "The solution itself came to 2.57 W/(m K), as a mean over directions. That and the figures below may be far off, and count as no values. The force constants were fitted to the forces in 70 randomly displaced supercells, without the long-range forces of Born charges, for which the crystal's gap in r²SCAN+U is too narrow.", "By direction, the solution came to 2.78 W/(m K) along a, 2.34 along b and 2.53 along c, and its principal values are 2.34, 2.52 and 2.85. The lowest lies along b.", "The heat capacity is 3.19 MJ/(m³ K). In displacements as large as classical thermal motion's, the cubic forces are 23% of the harmonic ones. The strongest bonds set that figure, which says little of a loosely held atom. Over all the modes, most of which carry little heat, the phonons' widths are on average 5.2% of their frequencies. Four-phonon collisions make 6% of the scattering of those that carry the heat.", "Half of the heat is carried by phonons below 57 cm⁻¹, and nine tenths below 228, in a spectrum that reaches 669. Half is carried by free paths of over 17 nm, in modes that hold 0.58% of the heat capacity. Half is carried by phonons that are faster than 2.7 km/s, and half by those that live longer than 5.9 ps. These medians follow whichever modes still carry the heat, so more scattering can raise them.", "By frequency, in steps of 50 cm⁻¹ from zero, the shares of the heat are 44, 33, 4, 7, 2, 1, 1, 1, 1 and 1%, with 4% above 500. By branch, counted from the lowest at each wavevector, the first 6 carry 20, 26, 25, 2, 3 and 2%, and the other 54 together 22%.", "These are the 8 modes with the largest shares of the heat on this mesh of 405 wavevectors, each with its number of equivalent wavevectors, its frequency, speed and lifetime, and their joint share: branch 3 at q = (1/9, 0, −1/5), ×2, 45 cm⁻¹, 5.5 km/s, 20 ps, 4.5%; branch 3 at q = (1/9, 0, 0), ×2, 49 cm⁻¹, 5.7 km/s, 14 ps, 3.7%; branch 3 at q = (1/9, 1/9, 0), ×4, 60 cm⁻¹, 5.3 km/s, 7.2 ps, 2.6%; branch 3 at q = (0, 1/9, 1/5), ×4, 60 cm⁻¹, 5.1 km/s, 7.5 ps, 2.5%; branch 3 at q = (1/9, 1/9, −1/5), ×4, 57 cm⁻¹, 5.1 km/s, 7.3 ps, 2.4%; branch 3 at q = (0, 0, 1/5), ×2, 49 cm⁻¹, 5.5 km/s, 9.6 ps, 2.3%; branch 2 at q = (0, 1/9, 0), ×2, 22 cm⁻¹, 3.3 km/s, 29 ps, 2.1%; branch 2 at q = (1/9, 1/9, −1/5), ×4, 31 cm⁻¹, 3.0 km/s, 16 ps, 1.8%. The modes nearest Γ also stand for the longer waves that the mesh misses, so their shares, and those of the lowest frequencies, depend on the mesh.", "It would be 5% higher without four-phonon scattering, the same with one isotope of each element, and the same by relaxation times, which treat every collision as resisting the flow. Tunnelling between modes gives 22% of it, or 0.56 W/(m K), which is left out of the shares of the heat above. Our own correction for the longest sound waves, which phono3py's mesh samples poorly, gives 13% of the conductivity. In grains of 100 nm, whose walls scatter every phonon, it is 2.14 W/(m K), or 83% as much. That includes 0.56 W/(m K) of tunnelling, which was calculated again with the walls' scattering added to the modes' widths. Of the heat in those grains, tunnelling aside, half is carried below 61 cm⁻¹ and nine tenths below 337, and the lowest three branches carry 64%. With tunnelling, the conductivity within such a grain is 2.25 W/(m K) along a, 2.01 along b and 2.09 along c. Tunnelling isn't calculated again for the mean values without four-phonon scattering and with one isotope of each element, but is held at 0.56 W/(m K).", "By the fitted force constants, the lowest optical mode at Γ is 81 cm⁻¹, with 89% of its kinetic energy on La; and the lowest mode of the waves that double the cell, at q = (0, 0, 1/2), is 60 cm⁻¹, with 65% of its kinetic energy on La, 14% on O and 13% on Ru. A mode can be low because its atoms are heavy, so these shares needn't show which atom is held most loosely.", "At 600 K its phonons are strongly damped. Heat then also shifts their frequencies, which is left out, and can change the value by a third or more.", "A separate calculation of its harmonic spectrum, by frozen waves, found no imaginary mode at its own wavevectors.", "The remaining notes are on the crystal's structure and ground state.", "Against the structure on which the magnetic orders were first compared, the lowest one's relaxation shifts atoms by up to 0.05 Å.", "The crystal has moments on Ru, which has no U, and in our tests on such compounds so narrow a gap in r²SCAN+U was typically a seventh of HSE06's.", "The ground state leaves out spin–orbit coupling, which is strong on Ru, and can change or remove the moments, and with them the order and any gap."]}, "run_times": {"this_property": ["Drawing of randomly displaced supercells: 2 s on 4 vCPUs (AMD EPYC).", "r²SCAN+U single point, 74 runs (spin-polarised): from 2.3 min (60 atoms, 30 k-points) to 11 min (100 atoms, 36 k-points) on 16 vCPUs (AMD EPYC), summing to 6.3 h.", "phono3py and FourPhonon, phonon Boltzmann transport with three-phonon scattering and randomly sampled four-phonon processes, after a fit of force constants to given forces (20 atoms, 405 three-phonon q-points): 7.0 min on 16 vCPUs (AMD EPYC).", "Together these used 103 vCPU-hours."]}}